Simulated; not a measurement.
{"formula": "YbCr2Si2", "space_group": "I4/mmm", "property": "magnetic ground state among collinear orders", "method": {"name": "r²SCAN", "program": "dft", "known_error": "On compounds of Ce, Yb and the actinides in our tests, it told rightly whether a magnet has a net moment or is an antiferromagnet in 29 of 41, and gave moments to 30 of 43 that have no magnetic order."}, "notes": ["The moments are spins alone, and a site's is that within a sphere whose radius is about 0.4 of its atom's shortest bond.", "The values with spin–orbit coupling rest on a further run, with no atom moved and the spins started along c. All the others leave it out.", "Moments that are too large can reverse the polarisation's sign, as they do in iron.", "r²SCAN binds trivalent Yb too weakly, by about 0.6 eV for each Yb atom beyond its usual error, and divalent YbCl₂ by 0.4, in our tests against measurement. It also puts Yb's filled 4f levels too high, which narrows the gap of a compound of divalent Yb or closes it.", "In our tests r²SCAN made most magnetic metals' net moments too large, a few by over half. A weak moment can be several times too large, and even a large one may not be real.", "r²SCAN's large moments on Cr made several metals' volumes over 5% too large in our tests."], "caution": "Some of these results are doubtful; see the notes after them.", "structure": {"cell": {"a": 3.955, "c": 10.826}, "sites": [["Yb", "2a", 0, 0, 0], ["Cr", "4d", 0, 0.5, 0.25], ["Si", "4e", 0, 0, 0.3908]], "relaxed_in": "r²SCAN", "starting_structure": "a calculated one from the Materials Project"}, "values": {"magnetic_order": "ferrimagnetic", "kind_of_order_is_decided_in_this_method": true, "net_moment_μB_per_formula_unit": 0.32, "magnetisation_T": 0.044, "site_moments_μB": {"Yb": 0.36, "Cr": [2.93, -2.93]}, "spin_polarisation_at_fermi_level_percent": -61, "with_spin_orbit": {"sizes_of_spin_moments_μB": {"Yb": 0.21, "Cr": 2.94}, "net_spin_moment_μB_per_formula_unit": 0.22}, "without_it_on_the_same_k_points": {"sizes_of_spin_moments_μB": {"Yb": 0.39, "Cr": 2.94}, "net_spin_moment_μB_per_formula_unit": 0.39}, "list_of_orders": [{"order": "spins opposed in all of the Cr–Cr pairs at 2.87 Å and all at 5.26 Å (no moment on Yb)", "energy_meV_per_magnetic_atom": -193}, {"order": "spins opposed in all of the Cr–Cr pairs at 2.87 Å and half at 5.26 Å (no moment on Yb)", "energy_meV_per_magnetic_atom": -172}, {"order": "spins opposed in all of the Cr–Cr pairs at 2.87 Å and none at 5.26 Å (no moment on Yb)", "energy_meV_per_magnetic_atom": -148}, {"order": "parallel spins (0.3 μB on Yb)", "energy_meV_per_magnetic_atom": 0}]}, "ground_state": {"method": "r²SCAN", "program": "dft", "energy_above_hull_meV_per_atom": 0}, "notes_on_the_results": {"notes": ["By their coarse meshes of k-points, the list's energies can be several meV off.", "The polarisation is averaged over about 0.1 eV, and is negative since it favours the minority spin.", "Spins are opposed in all of the Cr–Cr pairs at 2.80 Å and in none at 3.95 Å.", "This is the lowest state found from ten collinear starts. The list's distances and energies, per Cr, are from rougher runs with fewer k-points, on the structure relaxed from parallel spins. The order that ends lowest has all of Cr–Cr at 2.87 Å, all at 5.26 Å and half of Cr–Yb at 3.32 Å opposed. With the two compared states relaxed and with the full k-points, this state lies 255 meV per Cr below parallel spins. The list leaves out further states, from −50 up.", "Spin–orbit coupling takes the ground state's density of states at the Fermi level from 0.98 to 1.57 per eV per atom. So large a change may come from a sharp peak, and is then unreliable."]}}